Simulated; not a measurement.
{"reaction": "TaH4 → TaH3 + H", "what": "Loss of H from tantalum tetrahydride as a radical, in the gas", "about": "Each species is calculated as one uncharged molecule in vacuum, in its lowest form found, whatever its form in a real solid, liquid or vapour. Molecules are chosen to fill series, and some have never been made.", "series": ["Loss of H from MH4 as a radical, in the gas", "Loss of X from TaX4 as a radical, in the gas", "Loss of H from TaHₙ as a radical, in the gas"], "method": {"program": "The DFT code, in Gaussian basis sets, with all electrons and scalar relativity (X2C).", "structures": "Shapes, conformers and spins were searched with the learned potential OrbMol-v2. The lowest few of each spin were then relaxed in PBE0-D3(BJ), which also gave the harmonic vibrations. That used x2c-TZVPPall on C and H, and the energies' basis on other atoms.", "energies": "Single points on those structures, each with a search for lower electronic states, in x2c-TZVPPall (quadruple zeta from K on) with added diffuse functions, and with no counterpoise correction. Open shells are unrestricted, and so is a singlet where that lowers it. Each species has the spin that is lowest in ωB97M-V, which is the main method. ωB97M(2) is a double hybrid. Its second-order term can fail badly for a partly filled d shell, above all in the first row.", "CCSD(T)": "On restricted Hartree–Fock orbitals, in x2c-TZVPPall, plus MP2's change on going to x2c-QZVPPall with added diffuse functions. Hf to Hg instead have cc-pwCVTZ-PP and cc-pwCVQZ-PP, with core potentials. The valence is correlated, with any shells just under it, and the rest is frozen. It isn't extrapolated to a complete basis. Where CCSD(T)'s reference wasn't Hartree–Fock's lowest determinant, both runs of MP2 kept that reference, by maximum overlap. ", "thermal_terms": "An ideal gas at 1 bar, of rigid rotors with PBE0-D3(BJ)'s unscaled harmonic vibrations. The entropy of modes under about 100 cm⁻¹ is damped by Grimme's formula. Only one conformer counts, so entropies and free energies of floppy molecules are rough. All the methods share these terms, and the spin–orbit shift.", "charges_and_bond_orders": "Intrinsic charges and spin populations come from the DFT code's own form of intrinsic atomic orbitals, and bond orders are Wiberg–Mayer indices in similar orbitals.", "spin_orbit_coupling": "Its shift is that of self-consistent two-component PBE0, in a triple-zeta basis with spin–orbit core potentials on heavy atoms. A light degenerate radical has its first-order lowering instead, and a free F, Cl or Br atom has its hydride's shift plus that lowering (an atom's from the DFT code's built-in PBE atom)."}, "check_against_measurements": "This reaction counts as unchecked, as the check had too few cases like it. On 30 measured transition metals' bond enthalpies (nearly all to F, Cl or methyl, and none of them to Zr or Hf), ωB97M-V is off by a mean of 18 kJ/mol (4.8%), and passes the marks that were set beforehand.", "check_of_the_search": "Of 139 random reactions that were searched again, with 2.5 times the effort and other random starts, 0 of 263 species and 2 of 32 saddles came out over 4 kJ/mol lower. The largest fall in a barrier was 41 kJ/mol (13%). The reaction enthalpies moved by a mean of 0.1 kJ/mol (0.04%). That leaves out 1 whose repeat hadn't ended.", "doubts": ["Some of these results are doubtful; see the notes after them."], "products_less_reactants": {"enthalpy_at_298_K_kJ_per_mol": {"ωB97M-V": 306.2, "PBE0-D3(BJ)": 292.2, "r²SCAN-D4": 296.0, "ωB97M(2)": 301.9, "CCSD(T)": 302.7}, "agreement": "The 5 values agree on its sign. They span 14 kJ/mol, or 5% of ωB97M-V's.", "its_parts_kJ_per_mol": {"ωB97M-V electronic energy": 324.0, "spin–orbit shift": -4.5, "PBE0-D3(BJ) zero-point energy": -19.6, "heating to 298 K": 6.3}, "PBE0-D3(BJ)_entropy_at_298_K_J_per_mol_K": 115, "ωB97M-V_Gibbs_energy_at_1_bar_kJ_per_mol": {"298 K": 272, "500 K": 249, "700 K": 225}, "D3(BJ)_dispersion's_part_of_PBE0's_value_kJ_per_mol": 1.4}, "the_broken_bond_in_PBE0-D3(BJ)": {"ligand": "H", "distances_Å": {"Ta–H": 1.76}, "bond_order": 0.93, "relaxed_force_constant_N_per_m": 204, "ligand's_intrinsic_charge_e": -0.28, "ligand's_Bader_charge_e": -0.49, "electronic_energy_to_part_the_unrelaxed_fragments_kJ_per_mol": 318, "their_relaxation_afterwards_kJ_per_mol": {"the rest": -9, "the ligand": 0}}, "ceilings_on_the_rate": {"method": "A rough ceiling, as no path was searched: the equilibrium constant, times the rate at which the two products would rejoin if every collision of hard spheres 5 Å across did so, and at most kT/h. A barrier to rejoining, a change of spin or the need to line up makes the real rate lower, perhaps by powers of ten. It's the forward rate alone, in the high-pressure limit, so a small molecule at a reactor's pressure can be far slower, and a surface far faster. The rates aren't checked against measurements, and an error of 10 kJ/mol changes one 8-fold at 300 °C. The methods share their entropies, whose error can be tenfold too, and isn't in the spread.", "200 °C": {"log10_of_the_rate_per_s": {"ωB97M-V": -17.2, "PBE0-D3(BJ)": -15.7, "r²SCAN-D4": -16.1, "ωB97M(2)": -16.7, "CCSD(T)": -16.8}, "spread_across_methods_in_powers_of_ten": 1.5, "in_ωB97M-V": {"set_by": "the products' parting", "ΔH_kJ_per_mol": 308, "log10_of_the_prefactor_of_exp(−ΔH/RT)_per_s": 16.8}}, "300 °C": {"log10_of_the_rate_per_s": {"ωB97M-V": -11.3, "PBE0-D3(BJ)": -10.1, "r²SCAN-D4": -10.4, "ωB97M(2)": -10.9, "CCSD(T)": -11.0}, "spread_across_methods_in_powers_of_ten": 1.3, "in_ωB97M-V": {"set_by": "the products' parting", "ΔH_kJ_per_mol": 309, "log10_of_the_prefactor_of_exp(−ΔH/RT)_per_s": 16.9}}, "400 °C": {"log10_of_the_rate_per_s": {"ωB97M-V": -7.2, "PBE0-D3(BJ)": -6.1, "r²SCAN-D4": -6.4, "ωB97M(2)": -6.8, "CCSD(T)": -6.9}, "spread_across_methods_in_powers_of_ten": 1.1, "in_ωB97M-V": {"set_by": "the products' parting", "ΔH_kJ_per_mol": 310, "log10_of_the_prefactor_of_exp(−ΔH/RT)_per_s": 16.9}}}, "species": [{"species": "TaH4", "name": "tantalum tetrahydride", "formula": "H4Ta", "spin": "doublet", "⟨S²⟩_in_ωB97M-V": 0.754, "starts_relaxed": {"by the learned potential": 16, "by DFT, until clearly higher": 5}, "in_PBE0-D3(BJ)": {"bonds_to_the_centre": [{"ligand": "H", "count": 4, "distances_Å": {"Ta–H": 1.76}, "bond_order": 0.93, "relaxed_force_constant_N_per_m": 204, "ligand's_intrinsic_charge_e": -0.28}], "angles_degrees": {"H–Ta–H": [107, 111]}, "centre's_charge_e": {"intrinsic": 1.1, "Bader": 1.96}, "centre's_intrinsic_spin_population": 1.11, "dipole_moment_D": 0.0, "highest_filled_level_eV": -5.73, "orbital_gap_eV": 2.76, "zero_point_energy_kJ_per_mol": 61.3, "entropy_at_298_K_J_per_mol_K": 252, "strongest_harmonic_infrared_bands_[cm⁻¹,km/mol]": [[503, 138], [537, 308], [1858, 546], [1870, 403]], "atoms_Å": "Ta 0.000 0.000 0.000; H 0.649 -1.393 -0.857; H 1.017 1.416 -0.240; H -0.048 -0.294 1.735; H -1.618 0.271 -0.639"}}, {"species": "TaH3", "name": "tantalum trihydride", "formula": "H3Ta", "spin": "triplet", "⟨S²⟩_in_ωB97M-V": 2.006, "spins_tried": ["singlet", "triplet"], "electronic_energies_of_other_low_spins_over_this_one_kJ_per_mol": {"broken-symmetry singlet (a mixture of spins, with ⟨S²⟩ = 0.88 in ωB97M-V)": {"ωB97M-V": 21.2, "PBE0-D3(BJ)": 25.5, "r²SCAN-D4": 14.6, "ωB97M(2)": 25.8}}, "starts_relaxed": {"by the learned potential": 22, "by DFT, until clearly higher": 10}, "in_PBE0-D3(BJ)": {"bonds_to_the_centre": [{"ligand": "H", "count": 1, "distances_Å": {"Ta–H": 1.788}, "bond_order": 0.89, "relaxed_force_constant_N_per_m": 192, "ligand's_intrinsic_charge_e": -0.32}, {"ligand": "H", "count": 2, "distances_Å": {"Ta–H": 1.768}, "bond_order": 0.91, "relaxed_force_constant_N_per_m": 185, "ligand's_intrinsic_charge_e": -0.29}], "angles_degrees": {"H–Ta–H": [117, 122]}, "centre's_charge_e": {"intrinsic": 0.91, "Bader": 1.52}, "centre's_intrinsic_spin_population": 2.12, "dipole_moment_D": 0.13, "highest_filled_level_eV": -5.62, "orbital_gap_eV": 2.86, "zero_point_energy_kJ_per_mol": 41.8, "entropy_at_298_K_J_per_mol_K": 252, "strongest_harmonic_infrared_bands_[cm⁻¹,km/mol]": [[710, 20], [748, 24], [1768, 228], [1813, 374], [1851, 54]], "atoms_Å": "Ta 0.000 0.000 0.000; H -0.351 0.858 -1.528; H -1.211 -0.152 1.278; H 1.575 -0.740 0.307"}}, {"species": "H", "name": "hydrogen atom", "formula": "H", "smiles": "[H]", "spin": "doublet", "⟨S²⟩_in_ωB97M-V": 0.75}], "notes_on_the_results": {"doubts": ["TaH3 has a degenerate ground state, whose spin–orbit lowering (about 10 kJ/mol to first order) is treated only roughly, and may be missed in part or wholly. Every method shares that error.", "The DFT code warned of TaH4 in CCSD(T) (reference not lowest), so that method's value is less sure."]}, "run_times": ["search over shapes, conformers and spins, with the learned potential OrbMol-v2, 2 runs (4 to 5 atoms): 19 s each on 4 vCPUs (AMD EPYC).", "PBE0-D3(BJ) relaxations and vibrations, in the DFT code, 3 runs (1 to 5 atoms): 4 to 1,287 s each on 4 vCPUs (AMD EPYC, Intel Xeon).", "single points in four functionals, with PBE0's charges and bond orders, in the DFT code, 4 runs (1 to 5 atoms): 7 to 178 s each on 4 vCPUs (AMD EPYC, Intel Xeon).", "PBE0 single points without and with spin–orbit coupling, in the DFT code, 3 runs (1 to 5 atoms): 3 to 25 s each on 4 vCPUs (AMD EPYC).", "CCSD(T) in a triple-zeta basis, and MP2 in a quadruple-zeta one, in the DFT code, 3 runs (4 to 5 atoms): 46 to 118 s each on 8 vCPUs (AMD EPYC, Intel Xeon).", "CCSD(T) in a triple-zeta basis, and MP2 in a quadruple-zeta one, in the DFT code (1 atoms): 2 s on 4 vCPUs (AMD EPYC).", "PBE0-D3(BJ) single points of the two unrelaxed fragments, in the DFT code (4 atoms): 14 s on 4 vCPUs (AMD EPYC)."]}